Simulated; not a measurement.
{"formula": "NiIrAs6", "space_group": "C2/m", "property": "Bader charges", "method": {"name": "r²SCAN, with Bader's analysis of the density", "program": "our DFT code", "known_error": "In our tests on over 100 crystals, our DFT code's and VASP's mean charges of an element differed by 0.01 e in the median, and by about 0.3 e at most, in perchlorates, where our DFT code's match a calculation with all the electrons."}, "notes": ["Sites are numbered by element in the order of the structure's list, and are given only where an element's atoms differ by 0.05 e or more.", "A Bader charge is not an oxidation state: in a salt it's usually smaller, and in an alloy it also counts how the atoms share the space.", "Our own script averages the atoms' charges, and gives any maximum of the density on a bond between two like atoms of a non-metal or metalloid to those atoms.", "Electrons between the atoms, as in an electride, count as an atom's unless the density has a maximum there.", "The values leave out spin–orbit coupling."], "values": {"mean_charges_e": {"Ni": 0.13, "Ir": -0.28, "As": 0.02}, "charges_of_unlike_sites_e": {"As1": 0.09, "As2": -0.04, "As3": 0.02, "As4": 0.03}, "mean_basin_volumes_Å3": {"Ni": 12.1, "Ir": 19.4, "As": 19.6}}, "structure": {"cell": {"a": 11.935, "b": 8.438, "c": 8.43, "beta": 134.98}, "sites": [["Ni", "4e", 0.25, 0.25, 0], ["Ir", "4f", 0.25, 0.25, 0.5], ["As", "4i", 0.1495, 0, 0.2924], ["As", "4i", 0.1546, 0, 0.0035], ["As", "8j", 0.0046, 0.353, 0.852], ["As", "8j", 0.1473, 0.1531, 0.6521]], "relaxed_in": "r²SCAN", "starting_structure": "a calculated one from the Alexandria database"}, "ground_state": {"method": "r²SCAN", "program": "our DFT code", "energy_above_hull_meV_per_atom": 40, "magnetic_order": "none"}, "run_times": {"this_property": ["Our DFT code, r²SCAN single point with Bader charges (16 atoms, 288 k-points): 40 s on 16 vCPUs (Intel Xeon)."]}}